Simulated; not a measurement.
{"step": "Ti(N(CH3)2)2(NH3)Cl* → Ti(N(CH3)2)2(HCl)(NH2)*", "face": "TiN(100)", "about": "Part of a network of reactions for the thermal atomic layer deposition of TiN on itself. The slab was cut from the crystal at rev-vdW-DF2's lattice (a = 4.230 Å), and is 6.4 Å thick, with its lowest 50% of atoms held and N and Ti outermost. In rev-vdW-DF2 it had the lowest surface energy of 6 endings with the film's own formula, of 6 low-index faces that aren't polar, each in its smallest cell. In rev-vdW-DF2's tests of this slab with Cl, CO and an adatom, a finer k-mesh than the energies' moved an energy of adsorption by up to 0.03 eV (1.4%), a wider cell (where the site was the same) by 0.010 eV (0.5%), and more held layers by 0.12 eV (6.2%), where the percentages are of those energies' mean size. Its low work function can bring the program's warning of density in the vacuum, but 7.5 Å more vacuum moved the energies of NH₃, NH₂ and Br by under 0.001 eV (0.1% of their binding). Vibrations are taken on a rigid slab, so by the reduced mass the stretch of a bond to one of its N, other than H's, can be a quarter or more too low.", "method": "Plane-wave PAW DFT in our DFT code. rev-vdW-DF2 made the structures and vibrations, from starts that learned potentials proposed, and r²SCAN+rVV10, optB88-vdW and RPBE are single points on those structures. optB88-vdW is close kin to rev-vdW-DF2, so their agreement shows little, and RPBE has no dispersion, so it binds large fragments too weakly. A star marks what is adsorbed. Each fragment is alone in its cell on a clean face, where a film that grows is crowded and rough. Energies are electronic, with no zero-point energy unless they say so. The slab is Ti48N48, with its lowest 48 atoms held, in a cell of 1.07 nm² by 25 Å, with a dipole correction. Its k-mesh is 2×2 shifted for structures and 3×3 for energies, which are extrapolated from a Gaussian smearing of 0.2 eV. Each energy had a search for lower electronic states. rev-vdW-DF2's also tested for a magnet, and the other methods have spin only where it found one. Wavenumbers are with the slab held still, so by the reduced mass the stretch of a bond to one of its atoms is too low, by up to about half where that atom is much the lighter. Reactants and products are each at their lowest found, and apart, from runs that aren't among those timed here. Atoms count as bonded within 1.22 times the sum of their covalent radii plus 0.1 Å, and hollows of different stacking aren't told apart.", "search": "The learned potential PET-MAD began 18 scans and 40 guesses with the bonds half made, and refined the lowest, which it also tried at 24 other places. Another learned potential climbed from 32 copies of the lowest tops. DFT tried 2 of the lowest paths, and a lower one may exist. Moves between sites and conformers are taken to be faster than the step. One calculator jumped between all these structures, which is the likely cause of any warning on its trajectory's energy.", "known_errors": ["Against 15 barriers of small molecules on Ru, Rh, Ir and NiAl, derived from measurements (three are those of functionals that match molecular beams, one of them RPBE), the mean absolute error was 0.41 eV (46% of the mean size) in rev-vdW-DF2, 0.50 (55%) in r²SCAN+rVV10, 0.35 (39%) in optB88-vdW and 0.16 (18%) in RPBE. On average rev-vdW-DF2 put the 7 from the gas 0.56 eV (77%) too low, the 5 splittings on the surface 0.29 eV (31%) too low and the 3 recombinations 0.28 eV (22%) too high. In rev-vdW-DF2, 29 differences between them of over 0.2 eV (0.87 on average) were 58% off, and 86% had the right sign. So rev-vdW-DF2 missed our pass mark (0.2 eV and 25%, with differences under 50% off and 85% right in sign). RPBE met it. Trends between faces are barely tested. No measured case had a halogen, a precursor or a large ligand, or was on Mo or a silicide.", "In all 26 whole reactions that were checked against tabulated enthalpies (of metal halides, carbonyls and RuO₄), all four methods put the way from the gaseous precursor to the film too far uphill, by a mean 1.6 to 1.9 eV a molecule (47% to 57% of the mean size). Their spread doesn't show this error, and how it's shared among the steps is unknown.", "A random 162 steps were searched again on PET-MAD alone, about three times as hard and from another seed. In rev-vdW-DF2 its top was over 0.1 eV lower (about 14% of a typical barrier) in 24, and that much higher in 11. Only 10 of the lower ones were converged saddles that lead to the products, and those were at most 0.5 eV lower.", "As a test of the program alone, VASP made r²SCAN+rVV10 single points on the same structures for 1099 steps of smaller fragments without spin. Its barriers differed from our DFT code's by a mean 0.004 eV (0.6% of their mean size), and by at most 0.03."], "outcome": "The top is a saddle that was converged on DFT's forces, with a negative curvature along its mode. DFT relaxations from its two sides gave the structures before and after it. Those could stop at 0.05 eV/Å, so either may be a shelf and no true minimum.", "top_above_the_reactants_eV": {"rev-vdW-DF2": 1.64, "r²SCAN+rVV10": 1.82, "optB88-vdW": 1.67, "RPBE": 1.6, "range": "0.22 eV, 13% of their mean size (0.18 eV without RPBE)"}, "reaction_energy_eV": {"rev-vdW-DF2": 1.62, "r²SCAN+rVV10": 1.77, "optB88-vdW": 1.65, "RPBE": 1.64, "range": "0.15 eV, 9% of their mean size (0.15 eV without RPBE)", "signs": "agree"}, "rates": {"about": "By transition-state theory, at kT/h over the highest in free energy of the top and the two sides, with no tunnelling, diffusion or count of equivalent paths. Where two fragments meet, a constant is per site, and is to be multiplied by both coverages. The adsorbate's atoms vibrate harmonically on a rigid slab, with imaginary modes and those under 50 cm⁻¹ raised to that, which understates the entropy of what is loosely bound.", "°C": [200, 300, 400], "forward": {"rev-vdW-DF2_zero_point_change_to_the_top_eV": -0.19, "rev-vdW-DF2_prefactor_over_the_top_at_300_°C_per_s": "3.4e+13", "log10_rate_constant_per_s": {"rev-vdW-DF2": [-2.5, 0.4, 2.4], "r²SCAN+rVV10": [-4.1, -0.9, 1.3], "optB88-vdW": [-2.8, 0.1, 2.2], "RPBE": [-2.6, 0.2, 2.3], "range": [1.6, 1.3, 1.1], "range_without_RPBE": [1.6, 1.3, 1.1]}}, "backward": "In every method its free energy only falls, so it's at the theory's ceiling of kT/h, about 1e13 per s."}, "in_rev-vdW-DF2": {"apart": {"Ti(N(CH3)2)2(NH3)Cl*": "Ti to 1 N and 4 Ti; N to 1 Ti (×2); Cl to 1 Ti", "Ti(N(CH3)2)2(HCl)(NH2)*": "Ti to 1 N and 4 Ti; N to 1 Ti (×3)"}, "along_the_path": {"before": {"eV_against_the_top_on_the_structures_mesh": -1.04, "parting_N21–H23_Å": 1.04, "forming_Cl20–H23_Å": 2.43, "bonded": "Ti to 1 N and 4 Ti; N to 1 Ti (×2)"}, "top": {"eV_against_the_top_on_the_structures_mesh": 0.0, "parting_N21–H23_Å": 2.89, "forming_Cl20–H23_Å": 1.3, "bonded": "Ti to 1 N and 4 Ti; N to 1 Ti (×3)"}, "after": {"eV_against_the_top_on_the_structures_mesh": -0.01, "parting_N21–H23_Å": 3.42, "forming_Cl20–H23_Å": 1.3, "bonded": "Ti to 1 N and 4 Ti; N to 1 Ti (×3)"}}, "at_the_top": {"bonds_to_the_slab_Å": {"Ti1–N(s)": [1.94], "Ti1–Ti(s)": [2.84, 2.93, 2.95, 3.17], "N6–Ti(s)": [2.27], "N15–Ti(s)": [2.27], "N21–Ti(s)": [2.22]}, "own_bonds_Å": {"Ti1–N6": 2.11, "C2–N6": 1.46, "N6–C7": 1.47, "Ti1–N15": 2.13, "C11–N15": 1.46, "N15–C16": 1.47, "Ti1–Cl20": 2.94, "Ti1–N21": 2.03, "Cl20–H23": 1.3}, "bader_charge_e": -0.23, "bader_charges_e": {"Ti1": 1.68, "C2": 0.31, "N6": -1.17, "C7": 0.31, "C11": 0.32, "N15": -1.16, "C16": 0.31, "Cl20": -0.3, "N21": -1.25}, "work_function_eV": {"clean": 3.17, "with_it": 2.67}, "d_band_centre_of_the_bonded_atoms_when_clean_eV": 0.79, "moment_of_the_cell_μB": 0.77, "largest_move_of_a_slab_atom_Å": 0.16, "wavenumbers_cm-1": "195i 44 64 73 85 93 112 122 146 160 170 177 196 228 231 242 245 272 287 289 295 315 324 342 398 402 467 488 496 498 550 577 903 910 1018 1021 1059 1059 1098 1099 1107 1110 1192 1196 1365 1367 1387 1392 1402 1407 1421 1428 1435 1440 1446 1457 1488 2732 2790 2798 2804 2848 2859 2867 2882 2884 2962 2972 2987 2992 3335 3411", "structure_Å": "Ti1 0.00 0.00 1.98; C2 1.00 2.69 2.89; H3 1.07 3.78 2.63; H4 0.95 2.64 3.99; H5 1.92 2.21 2.54; N6 -0.18 2.08 2.27; C7 -1.37 2.69 2.88; H8 -1.36 3.79 2.73; H9 -2.28 2.30 2.41; H10 -1.41 2.50 3.97; C11 -0.21 -3.04 2.87; H12 -1.21 -3.04 2.41; H13 0.22 -4.05 2.73; H14 -0.33 -2.90 3.97; N15 0.64 -2.01 2.27; C16 1.97 -2.16 2.87; H17 2.44 -3.13 2.60; H18 1.92 -2.13 3.98; H19 2.65 -1.36 2.53; Cl20 0.15 0.04 4.91; N21 -1.97 -0.45 2.19; H22 -2.62 0.26 2.55; H23 -0.72 -0.91 4.76; H24 -2.33 -1.36 2.49; Ti(s) -0.24 2.15 0.00; Ti(s) -1.98 -0.41 -0.02; Ti(s) 0.61 -2.11 0.00; Ti(s) 2.33 0.45 -0.13; N(s) 0.17 0.02 0.04"}}, "notes": ["In RPBE the top lies below the reactants or the products, so the barrier is only the rise to the higher of those."], "run_times": ["a search for a fragment's poses with the learned potential PET-MAD (120 atoms): 1,146 s on 16 vCPUs (Intel Xeon).", "a search for a step's saddles with the learned potential PET-MAD (120 atoms): 4,102 s on 16 vCPUs (Intel Xeon).", "rev-vdW-DF2 search for a saddle and its ends in our DFT code, with the learned potential PET-MAD choosing the steps (120 atoms): 2,840 s on 16 vCPUs (Intel Xeon).", "rev-vdW-DF2 relaxation of a slab in our DFT code (96 atoms): 72 s on 16 vCPUs (Intel Xeon).", "rev-vdW-DF2 single point on a slab in our DFT code, with a search for lower electronic states, 2 runs (96 atoms): 53 to 339 s each on 16 vCPUs (AMD EPYC, Intel Xeon).", "r²SCAN+rVV10 single point on a slab in our DFT code, with a search for lower electronic states (96 atoms): 141 s on 16 vCPUs (AMD EPYC).", "optB88-vdW single point on a slab in our DFT code, with a search for lower electronic states (96 atoms): 53 s on 16 vCPUs (AMD EPYC).", "RPBE single point on a slab in our DFT code, with a search for lower electronic states (96 atoms): 125 s on 16 vCPUs (Intel Xeon).", "searches for saddles and their ends with a learned potential, and not DFT (120 atoms): 39 s on one shared H100.", "rev-vdW-DF2 single point on a slab in our DFT code, with a search for lower electronic states (120 atoms): 428 s on 32 vCPUs (AMD EPYC).", "r²SCAN+rVV10 single point on a slab in our DFT code, with a search for lower electronic states (120 atoms): 338 s on 32 vCPUs (AMD EPYC).", "optB88-vdW single point on a slab in our DFT code, with a search for lower electronic states (120 atoms): 214 s on 32 vCPUs (AMD EPYC).", "RPBE single point on a slab in our DFT code, with a search for lower electronic states (120 atoms): 177 s on 32 vCPUs (AMD EPYC).", "rev-vdW-DF2 force constants of an adsorbate by finite differences in our DFT code, 4 runs (120 atoms): 1,661 to 4,889 s each on 16 vCPUs (AMD EPYC, Intel Xeon)."]}